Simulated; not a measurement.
{"formula": "ScTe2", "space_group": "C2/m", "property": "orbital make-up of the electronic states", "method": {"name": "r²SCAN+rVV10, with Löwdin's projections of the states", "program": "our DFT code", "known_error": "In our tests on 61 crystals, our DFT code and VASP agreed within 0.05 eV on a centre and 1 point on a share nine times in ten, but another choice of orbitals often changes a share by 10 to 60% of itself, and typically moves a centre by 0.1 eV, or by 0.3 for an early metal's d and 0.7 for a metal's p."}, "notes": ["Our DFT code projects the states on free atoms' orbitals, made orthogonal by Löwdin's method, and our own script averages over energy, so counts and shares are approximate.", "A shell's centre is the mean energy of the middle 80% of its filled states, over all its element's atoms, and its marks are the means around their 10% and 90% points. Its count includes its share of the bonds, so a formally empty shell has one too.", "Energies are from the Fermi level, and states are counted down to −17 eV. A shell may have gaps between its marks, so its centre is a mean and needn't be a level. Weight in a distant band can pull a mark far out, and the centre too.", "Densities of states are of both spins, and are converged to about 5%, except beside narrow peaks and in dips. Those at the Fermi level are averaged over about 0.1 eV, so beside a steep edge they take in its tail.", "The rest of the states lies in shells that aren't named, such as most elements' outer s, or in no orbital, as between the atoms. Most metals' empty p shells aren't projected on, so their neighbours' counts and shares take in part of that weight.", "The d shell of Sc is wide enough to take in part of the neighbours' states, so its weight in the filled states and at the Fermi level can be too high.", "These states are calculated without spin–orbit coupling, which would split Te 5p."], "values": {"filled_shells": {"Sc 3d": {"electrons_per_atom": 1.8, "centre_eV": -2.19, "lower_mark_eV": null, "upper_mark_eV": -0.7}, "Te 5s": {"electrons_per_atom": 1.8, "centre_eV": -11.35, "lower_mark_eV": -12.9, "upper_mark_eV": -8.3}, "Te 5p": {"electrons_per_atom": 4.4, "centre_eV": -3.0, "lower_mark_eV": -5.4, "upper_mark_eV": -1.0}}, "states_at_the_fermi_level_per_eV_per_atom": 0.15, "mean_states_per_eV_per_atom_in_ranges_from_the_fermi_level": {"−1.5 to 0 eV": 0.57, "−0.3 to 0 eV": 0.19, "0 to 0.3 eV": 0.17, "0 to 1.5 eV": 0.34}, "shares_at_the_fermi_level_percent": {"Te 5p": 59, "Sc 3d": 35, "Te 5s": 3, "the rest": 3}, "states_at_the_fermi_level_per_eV_per_atom_of_its_element": {"Sc 3d": 0.15, "Te 5s": 0.006, "Te 5p": 0.13}}, "structure": {"cell": {"a": 10.729, "b": 3.954, "c": 8.73, "beta": 120.95}, "sites": [["Sc", "4i", 0.1619, 0, 0.1921], ["Te", "4i", 0.1426, 0, 0.5339], ["Te", "4i", 0.4116, 0, 0.1095]], "relaxed_in": "r²SCAN+rVV10", "starting_structure": "a calculated one from the Alexandria database"}, "ground_state": {"method": "r²SCAN+rVV10", "program": "our DFT code", "energy_above_hull_meV_per_atom": 80, "magnetic_order": "none"}, "notes_on_the_results": {"notes": ["Part of Sc 3d lies far down, among the s bands, which pull its lower mark down to −7.2 eV, so that isn't given as a value.", "Within 1.5 eV of the Fermi level the density of states, per eV and atom and averaged over about 0.1 eV, is highest (0.99) at the upper end of that range. Within 1.5 eV of the Fermi level it is lowest (0.14) at +0.05 eV.", "The remaining notes are on the crystal's structure and ground state.", "Another structure of this formula, one from Alexandria in space group Immm, lies 24 meV per atom below the crystal."]}, "run_times": {"this_property": ["Our DFT code, r²SCAN+rVV10 single point with density of states (6 atoms, 10×10×10 k-mesh, 18×18×18 k-mesh for the density of states): 69 s on 16 vCPUs (AMD EPYC)."]}}